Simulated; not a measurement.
{"formula": "Cu3Zn", "space_group": "P6_3/mmc", "property": "orbital make-up of the electronic states", "method": {"name": "r²SCAN, with Löwdin's projections of the states", "program": "our DFT code", "known_error": "In our tests on 61 crystals, our DFT code and VASP agreed within 0.05 eV on a centre and 1 point on a share nine times in ten, but another choice of orbitals often changes a share by 10 to 60% of itself, and typically moves a centre by 0.1 eV, or by 0.3 for an early metal's d and 0.7 for a metal's p."}, "notes": ["Our DFT code projects the states on free atoms' orbitals, made orthogonal by Löwdin's method, and our own script averages over energy, so counts and shares are approximate.", "A shell's centre is the mean energy of the middle 80% of its filled states, over all its element's atoms, and its marks are the means around their 10% and 90% points. Its count includes its share of the bonds, so a formally empty shell has one too.", "In our tests against measurement (in arXiv:1505.05245 and arXiv:2007.11150), r²SCAN put the d states of Zn and Cd 1.6 to 3.2 eV too high.", "Energies are from the Fermi level, and states are counted down to −12 eV, or −17 for Zn 3d. A shell may have gaps between its marks, so its centre is a mean and needn't be a level. Weight in a distant band can pull a mark far out, and the centre too.", "Densities of states are of both spins, and are converged to about 5%, except beside narrow peaks and in dips. Those at the Fermi level are averaged over about 0.1 eV, so beside a steep edge they take in its tail."], "caution": "Some of these results are doubtful; see the notes after them.", "values": {"filled_shells": {"Cu 3d": {"electrons_per_atom": 9.8, "centre_eV": -3.19, "lower_mark_eV": -4.5, "upper_mark_eV": -2.1}, "Zn 3d": {"electrons_per_atom": 10.0, "centre_eV": -7.66, "lower_mark_eV": -7.9, "upper_mark_eV": -7.0}}, "states_at_the_fermi_level_per_eV_per_atom": 0.25, "mean_states_per_eV_per_atom_in_ranges_from_the_fermi_level": {"−1.5 to 0 eV": 0.31, "−0.3 to 0 eV": 0.29, "0 to 0.3 eV": 0.23, "0 to 1.5 eV": 0.26}, "shares_at_the_fermi_level_percent": {"Cu 3d": 24, "Zn 3d": 1, "the rest": 76}, "states_at_the_fermi_level_per_eV_per_atom_of_its_element": {"Cu 3d": 0.079, "Zn 3d": 0.006}}, "structure": {"cell": {"a": 5.126, "c": 4.181}, "sites": [["Cu", "6h", 0.8347, 0.6694, 0.25], ["Zn", "2c", "1/3", "2/3", 0.25]], "relaxed_in": "r²SCAN", "starting_structure": "a calculated one from the Alexandria database"}, "ground_state": {"method": "r²SCAN", "program": "our DFT code", "energy_above_hull_meV_per_atom": 0, "magnetic_order": "none"}, "notes_on_the_results": {"notes": ["Within 1.5 eV of the Fermi level the density of states, per eV and atom and averaged over about 0.1 eV, is highest (0.38) at the lower end of that range. Within 1.5 eV of the Fermi level it is lowest (0.23) at +0.15 eV.", "The rest of the states lies in shells that aren't named, such as most elements' outer s, or in no orbital, as between the atoms. At the Fermi level it is so large that the named shells are a poor description. Most metals' empty p shells aren't projected on, so their neighbours' counts and shares take in part of that weight."]}, "run_times": {"this_property": ["Our DFT code, r²SCAN single point with density of states (8 atoms, 576 k-points, 3,600-point k-mesh for the density of states): 39 s on 4 vCPUs (AMD EPYC)."]}}